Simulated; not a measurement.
{"series": "Ions by the loss of PMe3 from M(CO)3(PMe3), in the gas", "what_changes": "the central atom, M", "about": "These values are gathered from the members' own records, and the series may have further members that aren't given here. A pair of members is compared in the methods that have both. The methods disagree on it if two put it in opposite orders, each by more than any stated margin, and it's otherwise too close to tell if one is within that margin. Signs are counted likewise. A percentage is null where the mean size is within the margin. Agreement between methods doesn't show that they're right.", "quantities": [{"quantity": "the threshold at 0 K of dissociative ionisation, in eV", "methods_and_checks": ["A threshold is the least energy that an electron has to bring for the parts at rest, with no barrier or resonance calculated, and a negative one means that the step gives out energy. Single points in PySCF, in a triple-zeta basis with diffuse functions (quadruple zeta for CCSD(T)), on ωB97X-D3(BJ) structures, with a shared spin–orbit shift and, unless the value is vertical, zero-point energy. A member may never have been made. Each ion has the lowest form that any start reached. Other isomers weren't searched for, and may lie lower. The check that follows covers only the members that are marked as within it. On 16 measured thresholds of dissociative ionisation (of halomethanes, three hydrides and three carbonyls), ωB97M-V is off by a mean of 0.25 eV (2.1%), which passes the limit of 3% that was set beforehand, as do its trends."], "members": [{"member": "e⁻ + Mo(CO)3(PMe3) → Mo(CO)3⁺ + PMe3 + 2 e⁻", "note": "ωB97M-V lies 0.51 eV outside the other functionals' range for this value, so the main value is unsure. In smaller compounds of transition metals where it did so, CCSD(T) usually lay towards the others.", "ωB97M-V": 9.42, "PBE0-D3(BJ)": 9.93, "r²SCAN-D4": 10.0, "B2GP-PLYP-D3(BJ)": 10.25}, {"member": "e⁻ + Ru(CO)3(PMe3) → Ru(CO)3⁺ + PMe3 + 2 e⁻", "note": "ωB97M-V lies 0.50 eV outside the other functionals' range for this value, so the main value is unsure. In smaller compounds of transition metals where it did so, CCSD(T) usually lay towards the others.", "ωB97M-V": 9.2, "PBE0-D3(BJ)": 9.7, "r²SCAN-D4": 9.93, "B2GP-PLYP-D3(BJ)": 10.23}, {"member": "e⁻ + Ni(CO)3(PMe3) → Ni(CO)3⁺ + PMe3 + 2 e⁻", "note": "ωB97M-V lies 0.44 eV outside the other functionals' range for this value, so the main value is unsure. In smaller compounds of transition metals where it did so, CCSD(T) usually lay towards the others. The double hybrid lies 1.30 eV outside the other functionals' range for this value. Either side may be wrong, as where one determinant describes a species badly.", "ωB97M-V": 8.87, "PBE0-D3(BJ)": 9.31, "r²SCAN-D4": 10.3, "B2GP-PLYP-D3(BJ)": 11.6}, {"member": "e⁻ + Pt(CO)3(PMe3) → Pt(CO)3⁺ + PMe3 + 2 e⁻", "note": "ωB97M-V lies 0.31 eV outside the other functionals' range for this value, so the main value is unsure. In smaller compounds of transition metals where it did so, CCSD(T) usually lay towards the others.", "ωB97M-V": 9.6, "PBE0-D3(BJ)": 9.91, "r²SCAN-D4": 10.08, "B2GP-PLYP-D3(BJ)": 10.11}], "agreement": {"margin": 0.05, "all methods": {"on_each_member's_sign": {"agree": 4, "disagree": 0}, "on_each_pair's_order": {"agree": 0, "disagree": 5, "too_close_to_tell": 1}}, "PBE0-D3(BJ) against ωB97M-V": {"on_each_member's_sign": {"agree": 4, "disagree": 0}, "on_each_pair's_order": {"agree": 5, "disagree": 0, "too_close_to_tell": 1}, "mean_difference": 0.44, "mean_absolute_difference_as_percent_of_the_mean_size": 4.7, "mean_absolute_difference_in_changes_between_members_as_percent_of_their_mean_size": 27.4}, "r²SCAN-D4 against ωB97M-V": {"on_each_member's_sign": {"agree": 4, "disagree": 0}, "on_each_pair's_order": {"agree": 3, "disagree": 3}, "mean_difference": 0.805, "mean_absolute_difference_as_percent_of_the_mean_size": 8.7, "mean_absolute_difference_in_changes_between_members_as_percent_of_their_mean_size": 124.5}, "B2GP-PLYP-D3(BJ) against ωB97M-V": {"on_each_member's_sign": {"agree": 4, "disagree": 0}, "on_each_pair's_order": {"agree": 0, "disagree": 5, "too_close_to_tell": 1}, "mean_difference": 1.28, "mean_absolute_difference_as_percent_of_the_mean_size": 13.8, "mean_absolute_difference_in_changes_between_members_as_percent_of_their_mean_size": 284.6}}}, {"quantity": "the threshold at 0 K of dissociative attachment, with the electron on what remains, in eV", "methods_and_checks": ["A threshold is the least energy that an electron has to bring for the parts at rest, with no barrier or resonance calculated, and a negative one means that the step gives out energy. Single points in PySCF, in a triple-zeta basis with diffuse functions (quadruple zeta for CCSD(T)), on ωB97X-D3(BJ) structures, with a shared spin–orbit shift and, unless the value is vertical, zero-point energy. A member may never have been made. Each ion has the lowest form that any start reached. Other isomers weren't searched for, and may lie lower. Thresholds of attachment aren't checked against measurements."], "members": [{"member": "e⁻ + Mo(CO)3(PMe3) → Mo(CO)3⁻ + PMe3", "ωB97M-V": 0.63, "PBE0-D3(BJ)": 0.58, "r²SCAN-D4": 0.44, "B2GP-PLYP-D3(BJ)": 0.67}, {"member": "e⁻ + Ru(CO)3(PMe3) → Ru(CO)3⁻ + PMe3", "ωB97M-V": 0.47, "PBE0-D3(BJ)": 0.42, "r²SCAN-D4": 0.24, "B2GP-PLYP-D3(BJ)": 0.44}, {"member": "e⁻ + Ni(CO)3(PMe3) → Ni(CO)3⁻ + PMe3", "note": "The double hybrid lies 0.74 eV outside the other functionals' range for this value. Either side may be wrong, as where one determinant describes a species badly. In the reference determinant of B2GP-PLYP-D3(BJ), Ni(CO)3⁻ is a mixture of spins (⟨S²⟩ is 0.99, against 0.75 for a pure doublet), which makes B2GP-PLYP-D3(BJ) less sure.", "ωB97M-V": 0.42, "PBE0-D3(BJ)": 0.26, "r²SCAN-D4": 0.18, "B2GP-PLYP-D3(BJ)": 1.15}, {"member": "e⁻ + Pt(CO)3(PMe3) → Pt(CO)3⁻ + PMe3", "ωB97M-V": 0.08, "PBE0-D3(BJ)": -0.09, "r²SCAN-D4": -0.26, "B2GP-PLYP-D3(BJ)": 0.12}], "agreement": {"margin": 0.05, "all methods": {"on_each_member's_sign": {"agree": 3, "disagree": 1}, "on_each_pair's_order": {"agree": 4, "disagree": 2}}, "PBE0-D3(BJ) against ωB97M-V": {"on_each_member's_sign": {"agree": 3, "disagree": 1}, "on_each_pair's_order": {"agree": 5, "disagree": 0, "too_close_to_tell": 1}, "mean_difference": -0.107, "mean_absolute_difference_as_percent_of_the_mean_size": 26.9, "mean_absolute_difference_in_changes_between_members_as_percent_of_their_mean_size": 27.6}, "r²SCAN-D4 against ωB97M-V": {"on_each_member's_sign": {"agree": 3, "disagree": 1}, "on_each_pair's_order": {"agree": 5, "disagree": 0, "too_close_to_tell": 1}, "mean_difference": -0.25, "mean_absolute_difference_as_percent_of_the_mean_size": 62.5, "mean_absolute_difference_in_changes_between_members_as_percent_of_their_mean_size": 27.1}, "B2GP-PLYP-D3(BJ) against ωB97M-V": {"on_each_member's_sign": {"agree": 4, "disagree": 0}, "on_each_pair's_order": {"agree": 4, "disagree": 1, "too_close_to_tell": 1}, "mean_difference": 0.195, "mean_absolute_difference_as_percent_of_the_mean_size": 52.5, "mean_absolute_difference_in_changes_between_members_as_percent_of_their_mean_size": 134.1}}}]}